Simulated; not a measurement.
{"formula": "Mg(H2SO4)2(HSO4)2", "space_group": "P2_1/c", "property": "band gap under pressure", "method": {"name": "r²SCAN+rVV10, from cells of slightly less and more volume with the shape and atoms relaxed, at 0 K", "program": "dft", "known_error": "In our tests of r²SCAN on nine mostly stiff crystals without moments, the gap's dE/d ln V was on average 1.0 eV from the measured one and its dE/dP 7 meV per GPa, though a soft crystal's error per GPa can be many times that."}, "notes": ["Its molecules, chains or layers are only weakly bound to one another, so the modulus, and any slope per GPa, is rough.", "The remaining notes are on the crystal's structure and ground state.", "The gap in r²SCAN+rVV10 is typically 20 to 30% too narrow, by our tests."], "values": {"gap_slope_with_pressure_meV_per_GPa": 107, "gap_slope_with_log_volume_eV": -2.19, "least_direct_gap_slope_with_log_volume_eV": -2.19, "hydrostatic_bulk_modulus_GPa": 20.4}, "structure": {"cell": {"a": 5.054, "b": 15.199, "c": 7.693, "beta": 104.6}, "sites": [["Mg", "2a", 0, 0, 0], ["H", "4e", 0.1727, 0.2316, 0.7982], ["H", "4e", 0.2797, 0.5246, 0.09], ["H", "4e", 0.4403, 0.7385, 0.8597], ["S", "4e", 0.1344, 0.6664, 0.2485], ["S", "4e", 0.4195, 0.085, 0.7593], ["O", "4e", 0.0219, 0.1075, 0.1697], ["O", "4e", 0.0531, 0.2354, 0.3649], ["O", "4e", 0.2891, 0.6286, 0.1337], ["O", "4e", 0.2881, 0.0578, 0.8976], ["O", "4e", 0.2742, 0.0412, 0.5786], ["O", "4e", 0.2922, 0.5623, 0.6989], ["O", "4e", 0.3228, 0.7167, 0.4044], ["O", "4e", 0.3745, 0.1794, 0.7185]], "relaxed_in": "r²SCAN+rVV10", "starting_structure": "a measured one from the Crystallography Open Database"}, "ground_state": {"method": "r²SCAN+rVV10", "program": "dft", "energy_above_hull_meV_per_atom": 0, "band_gap_eV": 6.96, "magnetic_order": "none"}, "notes_on_the_results": {"notes": ["With 2% less and more volume (steps of 0.02 in ln V), and the shape and atoms relaxed, the pressure changes by +0.45 and −0.37 GPa, which is a bulk modulus of 20.4 GPa. Each 1% of volume changes a by 0.23%, b by 0.08% and c by 0.68%, and the angles too.", "The r²SCAN+rVV10 gap changes by +45 meV when squeezed and by −42 meV when stretched, so dE/d ln V is −2.19 eV and dE/dP is 107.4 meV per GPa.", "The gap stays direct, so the least direct gap has nearly the same slope."]}, "run_times": {"this_property": ["r²SCAN+rVV10 relaxation in a fixed cell, 9 runs (54 atoms, 72 k-points): from 31 s (2 steps) to 2.4 min (7 steps) on 16 vCPUs (Intel Xeon), summing to 14 min.", "r²SCAN+rVV10 single point with band energies, 3 runs (54 atoms, 20 k-points, bands at 52 k-points): 32 to 56 s each on 16 vCPUs (Intel Xeon), summing to 2.4 min.", "Together these used 4.3 vCPU-hours."]}}